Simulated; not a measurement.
{"formula": "Ba2Mg2Zn3", "space_group": "C2/m", "property": "plasma frequency and Fermi velocity", "method": {"name": "r²SCAN", "program": "The DFT code and BoltzTraP2 26.3.1", "known_error": "In our tests on 28 metals, its plasma frequencies missed the measured ones by 13% in the median and were mostly too high, most of all in the magnets Fe and FeSn, at 1.7 and 2.6 times the measured."}, "notes": ["BoltzTraP2 interpolated the bands from 852 irreducible k-points. The sums over the Fermi surface are at 300 K, without spin–orbit coupling. The plasma frequency is Drude's, unscreened. All electrons are taken to have one mean free path λ, which isn't calculated. Correlations that make electrons heavier are left out."], "structure": {"cell": {"a": 12.607, "b": 4.862, "c": 7.45, "beta": 126.05}, "sites": [["Ba", "4i", 0.3356, 0, 0.2144], ["Mg", "4i", 0.3602, 0, 0.7243], ["Zn", "2a", 0, 0, 0], ["Zn", "4i", 0.0686, 0, 0.3986]], "relaxed_in": "r²SCAN", "starting_structure": "a calculated one from the Alexandria database"}, "values": {"plasma_frequency_eV": 3.43, "rms_fermi_velocity_1e5_m_per_s": 4.41, "resistivity_times_mean_free_path_1e-16_ohm_m2": 19.6, "lowest_plasma_frequency_eV": 2.99, "highest_plasma_frequency_eV": 3.74, "resistivity_times_mean_free_path_along_best_axis_1e-16_ohm_m2": 15.6, "resistivity_times_mean_free_path_along_worst_axis_1e-16_ohm_m2": 27.4}, "ground_state": {"method": "r²SCAN", "program": "dft", "energy_above_hull_meV_per_atom": 72, "magnetic_order": "none"}, "notes_on_the_results": {"notes": ["The plasma frequency is 3.74 eV at 13° from c, 3.53 along b and 2.99 at 13° from the normal to the bc plane, with a root mean square of 3.43. On their own k-mesh, these sums have 0.61 states per eV and atom at the Fermi level.", "The resistivity times λ is 15.6 × 10⁻¹⁶ Ω m² at 14° from c, 19.1 along b and 27.4 at 14° from the normal to the bc plane, with a harmonic mean of 19.6."]}, "run_times": {"this_property": ["r²SCAN single point with band energies, 5 runs (7 atoms, 256 k-points): from 8 s (bands at 116 k-points) to 15 s (bands at 852 k-points) on 16 vCPUs (AMD EPYC), summing to 55 s.", "BoltzTraP2, band interpolation and Boltzmann transport, 3 runs (7 atoms, 5 bands): from 5 s (116 irreducible k-points) to 6 s (852 irreducible k-points) on 4 vCPUs (Intel Xeon), summing to 16 s.", "Together these used 16 vCPU-minutes."]}}